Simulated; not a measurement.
{"step": "Si2Cl6* → SiCl2SiCl3* + Cl*", "face": "CoSi₂(110)", "about": "Part of a network of reactions for the thermal atomic layer deposition of CoSi2 on itself. The slab was cut from the crystal at rev-vdW-DF2's lattice (a = 5.349 Å), and is 7.6 Å thick, with its lowest 60% of atoms held and Co and Si outermost. In rev-vdW-DF2 its surface energy is 16% above that of the lowest face that was tried, (111), at chemical potentials midway between those of the film's equilibria with its two neighbouring solids. In rev-vdW-DF2's tests of this slab with Cl, CO and an adatom, a finer k-mesh than the energies' moved an energy of adsorption by up to 0.03 eV (1.8%), a wider cell (where the site was the same) by 0.02 eV (1.3%), and more held layers by 0.03 eV (1.8%), where the percentages are of those energies' mean size.", "method": "Plane-wave PAW DFT in our DFT code. rev-vdW-DF2 made the structures and vibrations, from starts that learned potentials proposed, and r²SCAN+rVV10, optB88-vdW and RPBE are single points on those structures. optB88-vdW is close kin to rev-vdW-DF2, so their agreement shows little, and RPBE has no dispersion, so it binds large fragments too weakly. A star marks what is adsorbed. Each fragment is alone in its cell on a clean face, where a film that grows is crowded and rough. Energies are electronic, with no zero-point energy unless they say so. The slab is Co30Si60, with its lowest 54 atoms held, in a cell of 1.21 nm² by 27.5 Å, with a dipole correction. Its k-mesh is 2×2 shifted for structures and 3×3 shifted for energies, which are extrapolated from a Gaussian smearing of 0.2 eV. Each energy had a search for lower electronic states. rev-vdW-DF2's also tested for a magnet, and the other methods have spin only where it found one. Wavenumbers are with the slab held still, so by the reduced mass the stretch of a bond to one of its atoms is too low, by up to about half where that atom is much the lighter. Reactants and products are each at their lowest found, and apart, from runs that aren't among those timed here. For a metal complex that any cycle doses, a whole silane, H2, O2, O3 and N2O, that is only among the forms in which it lands from the gas. Free molecules and solids were relaxed in rev-vdW-DF2 too, in cells and meshes of their own, and each method has one cutoff for them and the slab. Atoms count as bonded within 1.22 times the sum of their covalent radii plus 0.1 Å, and hollows of different stacking aren't told apart.", "search": "The learned potential PET-MAD began 18 scans and 40 guesses with the bonds half made, and refined the lowest, which it also tried at 24 other places. Another learned potential climbed from 32 copies of the lowest tops. DFT tried 2 of the lowest paths, and a lower one may exist. Moves between sites and conformers are taken to be faster than the step. One calculator jumped between all these structures, which is the likely cause of any warning on its trajectory's energy.", "known_errors": ["Against 15 barriers of small molecules on Ru, Rh, Ir and NiAl, derived from measurements (three are those of functionals that match molecular beams, one of them RPBE), the mean absolute error was 0.41 eV (46% of the mean size) in rev-vdW-DF2, 0.50 (55%) in r²SCAN+rVV10, 0.35 (39%) in optB88-vdW and 0.16 (18%) in RPBE. On average rev-vdW-DF2 put the 7 from the gas 0.56 eV (77%) too low, the 5 splittings on the surface 0.29 eV (31%) too low and the 3 recombinations 0.28 eV (22%) too high. In rev-vdW-DF2, 29 differences between them of over 0.2 eV (0.87 on average) were 58% off, and 86% had the right sign. So rev-vdW-DF2 missed our pass mark (0.2 eV and 25%, with differences under 50% off and 85% right in sign). RPBE met it. Trends between faces are barely tested. No measured case had a halogen, a precursor or a large ligand, or was on Mo or a silicide.", "A random 162 steps were searched again on PET-MAD alone, about three times as hard and from another seed. In rev-vdW-DF2 its top was over 0.1 eV lower (about 14% of a typical barrier) in 24, and that much higher in 11. Only 10 of the lower ones were converged saddles that lead to the products, and those were at most 0.5 eV lower.", "As a test of the program alone, VASP made r²SCAN+rVV10 single points on the same structures for 1099 steps of smaller fragments without spin. Its barriers differed from our DFT code's by a mean 0.004 eV (0.6% of their mean size), and by at most 0.03."], "outcome": "The top is a saddle that was converged on DFT's forces, with a negative curvature along its mode. DFT relaxations from its two sides gave the structures before and after it. Those could stop at 0.05 eV/Å, so either may be a shelf and no true minimum. It's the highest point of a path of several stages, not all of which DFT followed. The reactants are still whole on both sides of this saddle, so it only changes how they're bound. ", "top_above_the_reactants_eV": {"rev-vdW-DF2": 0.36, "r²SCAN+rVV10": 0.43, "optB88-vdW": 0.42, "RPBE": 0.66, "range": "0.30 eV, 64% of their mean size (0.07 eV without RPBE)"}, "top_above_the_free_molecule_eV": {"rev-vdW-DF2": -0.22, "r²SCAN+rVV10": -0.24, "optB88-vdW": -0.33, "RPBE": 1.27, "range": "1.60 eV, 311% of their mean size (0.11 eV without RPBE)", "signs": "differ, but only by RPBE's"}, "reaction_energy_eV": {"rev-vdW-DF2": -1.22, "r²SCAN+rVV10": -1.34, "optB88-vdW": -1.11, "RPBE": -0.83, "range": "0.51 eV, 45% of their mean size (0.23 eV without RPBE)", "signs": "agree"}, "rates": {"about": "By transition-state theory, at kT/h over the highest in free energy of the top and the two sides, with no tunnelling, diffusion or count of equivalent paths. Where two fragments meet, a constant is per site, and is to be multiplied by both coverages. The adsorbate's atoms vibrate harmonically on a rigid slab, with imaginary modes and those under 50 cm⁻¹ raised to that, which understates the entropy of what is loosely bound.", "°C": [200, 300, 400], "forward": {"rev-vdW-DF2_zero_point_change_to_the_top_eV": -0.02, "rev-vdW-DF2_prefactor_over_the_top_at_300_°C_per_s": "9.9e+11", "log10_rate_constant_per_s": {"rev-vdW-DF2": [8.4, 9.0, 9.5], "r²SCAN+rVV10": [7.6, 8.4, 8.9], "optB88-vdW": [7.8, 8.5, 9.1], "RPBE": [5.2, 6.4, 7.2], "range": [3.2, 2.6, 2.3], "range_without_RPBE": [0.8, 0.6, 0.6]}}, "backward": {"rev-vdW-DF2_zero_point_change_to_the_top_eV": 0.0, "rev-vdW-DF2_prefactor_over_the_top_at_300_°C_per_s": "2.9e+12", "log10_rate_constant_per_s": {"rev-vdW-DF2": [-4.3, -1.4, 0.7], "r²SCAN+rVV10": [-6.4, -3.1, -0.8], "optB88-vdW": [-3.8, -1.0, 1.0], "RPBE": [-3.4, -0.7, 1.3], "range": [3.0, 2.4, 2.1], "range_without_RPBE": [2.6, 2.1, 1.8]}}, "from_the_gas": {"about": "Of an ideal gas that is trapped at every collision, and then either leaves or takes this step, on 15 sites a nm².", "collisions_per_site_and_s_at_10_Pa": [4900.0, 4500.0, 4100.0], "log10_chance_per_collision": {"rev-vdW-DF2": [-3.1, -3.4, -3.5], "r²SCAN+rVV10": [-2.9, -3.1, -3.3], "optB88-vdW": [-2.0, -2.4, -2.7], "RPBE": [-19.0, -16.4, -14.6], "range": [17.0, 14.0, 11.9], "range_without_RPBE": [1.1, 1.0, 0.8]}}}, "in_rev-vdW-DF2": {"apart": {"Si2Cl6*": "no bond to the slab", "Cl*": "Cl to 1 Co and 1 Si", "SiCl2SiCl3*": "Si to 1 Co; Cl to 1 Co"}, "along_the_path": {"before": {"eV_against_the_top_on_the_structures_mesh": -0.3, "parting_Cl1–Si2_Å": 2.06, "bonded": "no bond to the slab"}, "top": {"eV_against_the_top_on_the_structures_mesh": 0.0, "parting_Cl1–Si2_Å": 2.17, "bonded": "Cl to 1 Co (×2)"}, "after": {"eV_against_the_top_on_the_structures_mesh": -0.14, "parting_Cl1–Si2_Å": 2.27, "bonded": "Cl to 1 Co (×4); Si to 1 Si"}}, "at_the_top": {"bonds_to_the_slab_Å": {"Cl1–Co(s)": [2.38], "Cl4–Co(s)": [2.38]}, "own_bonds_Å": {"Cl1–Si2": 2.17, "Si2–Cl3": 2.11, "Si2–Cl4": 2.17, "Si2–Si5": 2.4, "Si5–Cl6": 2.07, "Si5–Cl7": 2.05, "Si5–Cl8": 2.07}, "bader_charge_e": -0.3, "bader_charges_e": {"Cl1": -0.66, "Si2": 1.79, "Cl3": -0.71, "Cl4": -0.66, "Si5": 2.09, "Cl6": -0.73, "Cl7": -0.7, "Cl8": -0.73}, "work_function_eV": {"clean": 5.09, "with_it": 5.16}, "d_band_centre_of_the_bonded_atoms_when_clean_eV": -1.17, "largest_move_of_a_slab_atom_Å": 0.19, "wavenumbers_cm-1": "31i 22 39 46 54 57 73 84 91 101 128 136 173 177 184 228 231 267 380 427 437 510 528 559", "structure_Å": "Cl1 0.00 0.00 2.49; Si2 1.55 -1.41 3.05; Cl3 0.79 -1.67 4.99; Cl4 1.22 -3.48 2.49; Si5 3.72 -0.66 3.74; Cl6 5.17 -1.94 3.01; Cl7 3.98 -0.58 5.77; Cl8 4.04 1.26 3.03; Co(s) -0.15 -0.01 0.11; Co(s) 1.11 -3.57 0.11"}}, "notes": ["Si2Cl6* is taken as it lands from the gas, with no full bond from its Si to the slab. A form with one may be much lower, and may be the one in which it lands on another face.", "In RPBE the reactant lies above the free molecule at this structure, so that method's rates here mean little."], "run_times": ["a search for a fragment's poses with the learned potential PET-MAD (98 atoms): 923 s on 16 vCPUs (AMD EPYC).", "a search for a step's saddles with the learned potential PET-MAD (98 atoms): 2,842 s on 16 vCPUs (AMD EPYC).", "rev-vdW-DF2 search for a saddle and its ends in our DFT code, with the learned potential PET-MAD choosing the steps, 2 runs (98 atoms): 550 to 2,545 s each on 16 vCPUs (AMD EPYC).", "rev-vdW-DF2 relaxation of a slab in our DFT code (90 atoms): 25 s on 16 vCPUs (AMD EPYC).", "rev-vdW-DF2 single point on a slab in our DFT code, with a search for lower electronic states, 3 runs (90 to 98 atoms): 54 to 1,436 s each on 16 vCPUs (Intel Xeon).", "r²SCAN+rVV10 single point on a slab in our DFT code, with a search for lower electronic states, 2 runs (90 to 98 atoms): 262 to 297 s each on 16 vCPUs (Intel Xeon).", "optB88-vdW single point on a slab in our DFT code, with a search for lower electronic states, 2 runs (90 to 98 atoms): 54 to 86 s each on 16 vCPUs (AMD EPYC).", "RPBE single point on a slab in our DFT code, with a search for lower electronic states, 2 runs (90 to 98 atoms): 47 to 65 s each on 16 vCPUs (AMD EPYC).", "searches for saddles and their ends with a learned potential, and not DFT (98 atoms): 27 s on one shared H100.", "rev-vdW-DF2 force constants of an adsorbate by finite differences in our DFT code, 2 runs (98 atoms): 363 to 375 s each on 16 vCPUs (AMD EPYC)."]}